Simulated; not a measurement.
{"formula": "Ag2ZnSnTe4", "space_group": "I-4", "property": "Seebeck coefficient against doping and temperature", "of": {"carriers": "electrons"}, "method": {"name": "Boltzmann equation at a constant relaxation time, on HSE06's bands with spin–orbit coupling, as our own script fitted them to its levels and r²SCAN's", "program": "The DFT code and BoltzTraP2 26.3.1", "known_error": "In our tests on 16 doped crystals with gaps under 1 eV in r²SCAN, it missed 66 measured coefficients by 20 μV/K in the median, and nine in ten by under 70."}, "notes": ["BoltzTraP2 interpolated the bands from 198 k-points that symmetry leaves distinct, and misses further points near the edges by about 2 meV.", "Each mass is that of one parabolic band with as many electrons and the same conductivity or Seebeck coefficient. Those are of the electrons alone, and count the undoped crystal's own among them.", "The values without an axis are for grains of all orientations side by side.", "While one sign of carrier conducts, the coefficient depends on how the relaxation time changes with energy, and not on its length. The second set of values has scattering in proportion to the density of states, which in doped crystals missed measurements by more, nearly always falling short, and sometimes had the wrong sign.", "Doping only moves the Fermi level in the static crystal's bands, which is crude at 10²¹ per cm³. Phonon drag and polarons are left out, and whether the crystal can be so doped or so heated isn't calculated.", "The remaining notes are on the crystal's structure and ground state.", "The ground state's two gaps alone don't show whether spin–orbit coupling has inverted the bands.", "r²SCAN+rVV10 puts Cu's and Ag's filled d levels too high, so such a compound's gap is typically 0.6 to 1.1 eV too narrow, and can close.", "With spin–orbit coupling a gap in r²SCAN+rVV10 is usually too narrow, unless the bands are inverted, so it needn't be nearer the real one than the gap without."], "caution": "Some of these results are doubtful; see the notes after them.", "structure": {"cell": {"a": 6.388, "c": 12.38}, "sites": [["Ag", "2a", 0, 0, 0], ["Ag", "2c", 0, 0.5, 0.25], ["Zn", "2b", 0, 0, 0.5], ["Sn", "2d", 0, 0.5, 0.75], ["Te", "8g", 0.241, 0.2419, 0.3806]], "relaxed_in": "r²SCAN+rVV10", "starting_structure": "a calculated one, made by putting other elements into a structure from the Materials Project or the Crystallography Open Database and relaxing it with the learned potential PET-OMat"}, "values": {"net_doping_per_cm3": [1e+18, 1e+19, 1e+20, 1e+21], "seebeck_coefficient_microvolt_per_K": {"300 K": [-211, -120, -64, null], "600 K": [-391, -232, -120, -50], "900 K": [-424, -321, -171, -69]}, "seebeck_coefficient_with_scattering_by_density_of_states_microvolt_per_K": {"300 K": [-134, 11, -8, null], "600 K": [-248, -73, 7, 34], "900 K": [-324, -154, -15, 39]}, "seebeck_coefficient_by_axis_microvolt_per_K": {"a": {"300 K": [-212, -122, -68, null], "600 K": [-398, -239, -128, -57], "900 K": [-439, -332, -183, -78]}, "c": {"300 K": [-209, -114, -56, null], "600 K": [-378, -217, -100, -9], "900 K": [-389, -294, -140, -23]}}, "conductivity_over_relaxation_time_1e18_per_ohm_m_s": {"300 K": [0.25, 1.7, 9.6, null], "600 K": [0.15, 1.3, 8.4, 34], "900 K": [0.11, 0.91, 6.8, 31]}, "conductivity_over_relaxation_time_by_axis_1e18_per_ohm_m_s": {"a": {"300 K": [0.25, 1.7, 10, null], "600 K": [0.15, 1.3, 9.0, 43], "900 K": [0.12, 0.96, 7.5, 39]}, "c": {"300 K": [0.26, 1.7, 8.6, null], "600 K": [0.15, 1.2, 7.1, 16], "900 K": [0.1, 0.8, 5.4, 15]}}, "undoped_seebeck_coefficient_microvolt_per_K": {"600 K": -296, "900 K": -133}, "undoped_seebeck_coefficient_with_scattering_by_density_of_states_microvolt_per_K": {"600 K": -556, "900 K": -351}, "undoped_seebeck_coefficient_by_axis_microvolt_per_K": {"a": {"600 K": -314, "900 K": -159}, "c": {"600 K": -262, "900 K": -76}}, "undoped_conductivity_over_relaxation_time_1e18_per_ohm_m_s": {"600 K": 0.003, "900 K": 0.056}, "undoped_conductivity_over_relaxation_time_by_axis_1e18_per_ohm_m_s": {"a": {"600 K": 0.003, "900 K": 0.058}, "c": {"600 K": 0.003, "900 K": 0.053}}, "undoped_carriers_of_each_sign_per_cm3": {"600 K": 1.4e+16, "900 K": 3.7e+17}, "fermi_level_above_the_conduction_band_bottom_eV": {"300 K": [0.02, 0.12, 0.25, null], "600 K": [-0.07, 0.06, 0.22, 0.49], "900 K": [-0.21, -0.03, 0.17, 0.46]}, "conductivity_mass_in_electron_masses": {"300 K": [0.11, 0.16, 0.29, null], "600 K": [0.19, 0.22, 0.34, 0.83], "900 K": [0.29, 0.31, 0.41, 0.9]}, "seebeck_mass_in_electron_masses": {"300 K": [0.11, 0.21, 0.47, null], "600 K": [0.23, 0.29, 0.49, 0.84], "900 K": [0.37, 0.4, 0.53, 0.79]}, "highest_power_factor_over_relaxation_time_1e10_W_per_m_K2_s": {"300 K": 4.3, "600 K": 12, "900 K": 21}, "doping_at_that_power_factor_per_cm3": {"300 K": 5e+19, "600 K": 1e+20, "900 K": 2e+20}, "seebeck_coefficient_at_that_power_factor_microvolt_per_K": {"300 K": -84, "600 K": -122, "900 K": -140}, "with_a_coefficient_of_at_least_100_microvolt_per_K": {"highest_power_factor_over_relaxation_time_1e10_W_per_m_K2_s": {"300 K": 4.0}, "doping_at_that_power_factor_per_cm3": {"300 K": 3e+19}, "seebeck_coefficient_at_that_power_factor_microvolt_per_K": {"300 K": -101}}, "gap_of_these_bands_eV": 0.69}, "ground_state": {"method": "r²SCAN+rVV10", "program": "dft", "energy_above_hull_meV_per_atom": 18, "magnetic_order": "none"}, "notes_on_the_results": {"notes": ["The bands are r²SCAN's, corrected by a fit to HSE06's own levels at 35 k-points. Near the edges the fit misses a point that is left out of it by about 2 meV, on average.", "The bands have a gap of 0.69 eV, against a gap of 0.27 eV in r²SCAN with spin–orbit coupling. HSE06 was made self-consistent on a thin k-mesh, which can widen a narrow gap by about 0.05 eV.", "Within 0.3 eV of their bottom, the conduction bands have minima at Γ (one valley) and at the zone-boundary point k = (0.5, 0.5, 0) (2 valleys, 0.14 eV higher). Here k is in the reciprocal axes of the conventional cell. Valleys with a barrier of under 15 meV between them count as one.", "The undoped crystal's own electrons and holes change the coefficient by 10 μV/K or more up to 10¹⁸ per cm³ at 900 K, and the second set's often at heavier doping and lower temperature too. Those values hang on the gap, and on giving electrons and holes the same relaxation time.", "The undoped values hang on the gap, and the coefficient above all on the assumption that electrons and holes have the same relaxation time. At 600 K they hold only for a perfect crystal, since a real one's defects can outnumber so few carriers. At 300 K the gap is too wide for the sums to give them.", "A null Seebeck coefficient at one doping is where the Fermi level would lie over 0.5 eV beyond the gap, which wasn't calculated.", "The highest power factor is sought among the dopings of 10¹⁷ to 10²¹ per cm³ that give the coefficient the carriers' own sign, and leave the Fermi level within 0.5 eV of the gap. At 300 K its coefficient is under 100 μV/K in size, so the carriers' own conduction of heat would leave a poor thermoelectric."]}, "run_times": {"this_property": ["r²SCAN single point, 2 runs (8 atoms): 10 s (36 k-points) and 22 s (144 k-points) on 4 vCPUs.", "r²SCAN single point with band energies, 2 runs (8 atoms, 5×5×5 k-mesh): 15 s (bands at 3 k-points) and 41 s (bands at 80 k-points) on 4 vCPUs.", "r²SCAN+SOC single point with band energies, 6 runs (8 atoms, 75 k-points): from 14 s (bands at 15 k-points) to 37 s (bands at 100 k-points) on 16 vCPUs, summing to 2.1 min.", "Gaussian-process model of a hybrid's correction to the bands, 3 runs: 2 to 3 s each on 4 vCPUs (Intel Xeon), summing to 7 s.", "HSE06+SOC single point with band energies, 2 runs (8 atoms, 16 k-points, light settings): 3.9 min (bands at 12 k-points) and 4.8 min (bands at 18 k-points) on 16 vCPUs (AMD EPYC).", "BoltzTraP2, band interpolation and Boltzmann transport (8 atoms, 8 bands, 198 irreducible k-points): 12 s on 4 vCPUs (Intel Xeon).", "BoltzTraP2, band interpolation and search for valleys (8 atoms, 8 bands, 198 irreducible k-points): 12 s on 4 vCPUs (Intel Xeon).", "Together these used 3.0 vCPU-hours."]}}